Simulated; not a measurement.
{"formula": "CuSe2", "space_group": "Pnnm", "property": "relaxed structure and formation energy", "method": {"name": "r²SCAN", "program": "dft", "known_error": "On compounds other than oxides and halides in our tests, it missed measured formation enthalpies by 0.06 eV per atom and volumes by 1.6% on average."}, "notes": ["A learned potential took the relaxation's first steps, and DFT finished it. No distortion of lower symmetry was looked for, except any that an order of spins or orbitals brings, so the crystal may be unstable against one.", "The hull is built from a list of measured and predicted phases of these elements, in the same method. Most of those were relaxed by a learned potential and then loosely by DFT, which in a few left the potential's cell as it was.", "In our tests the cohesive energies of 22 transition metals missed by 0.4 eV per atom on average, and a compound carries its elements' errors in proportion.", "The states at the Fermi level are averaged over about 0.1 eV.", "The formation energy is relative to fcc Cu and trigonal Se."], "structure": {"cell": {"a": 5.034, "b": 6.17, "c": 3.778}, "sites": [["Cu", "2a", 0, 0, 0], ["Se", "4g", 0.1851, 0.3854, 0]], "relaxed_in": "r²SCAN", "before_relaxation": {"source": "a measured one from the Crystallography Open Database", "space_group": "Pnnm", "cell": {"a": 5.025, "b": 6.194, "c": 3.745}, "sites": [["Cu", "2a", 0, 0, 0], ["Se", "4g", 0.1835, 0.3849, 0]]}}, "values": {"formation_energy_eV_per_atom": -0.133, "energy_above_hull_meV_per_atom": 0, "cohesive_energy_eV_per_atom": 3.12, "band_gap_eV": 0.0, "states_at_fermi_level_per_eV_per_atom": 0.47, "unenhanced_sommerfeld_coefficient_mJ_per_K2_per_mol_of_atoms": 1.11, "density_g_per_cm3": 6.27, "volume_Å3_per_atom": 19.56, "magnetic_order": "none", "dimensions_of_bonding": 3, "is_polar": false, "nearest_neighbours_Å": {"Se–Se": 2.34, "Cu–Se": 2.55}, "neighbours": {"Cu": "6 Se (2 at 2.55 and 4 at 2.57 Å) [CuSe₆ octahedron, angles 85 to 95°]", "Se": "1 Se at 2.34 Å and 3 Cu (1 at 2.55 and 2 at 2.57 Å)"}, "shortest_distances_of_other_pairs_Å": {"Cu–Cu": 3.78}, "lowest_mixture_of_other_formulas": [{"formula": "Cu9Se10", "space_group": "P3m1", "share_of_atoms": 0.704, "formation_energy_eV_per_atom": -0.18, "structure_is_from": "our own calculations"}, {"formula": "Se", "share_of_atoms": 0.296}], "energy_above_that_mixture_meV_per_atom": -7}, "measured": ["Measured at an unlisted temperature: a = 5.025 Å, b = 6.194 Å and c = 3.745 Å (Wooten et al., Journal of the American Chemical Society, 2009; COD 4105298). The relaxed volume is 0.7% larger. In the measured cell, the relaxed fractional coordinates put every atom within 0.01 Å of its measured place.", "The measured enthalpy of formation is −0.149 eV per atom, at 298 K, by calorimetry, taken here to be of the form with space group Pnnm (quoted by Tang et al., Metals, 2022).", "A measured enthalpy of formation is usually for about 298 K, and from the elements in their standard states. It includes zero-point motion and the heat that the compound and its elements take up from 0 K, which a calculated formation energy leaves out.", "Measured on CuSe2 (phase not stated): band gap 0 eV (a metal, no gap).", "Measured: formation enthalpy -43.1 kJ/mol, or -0.149 eV per atom (at 298 K, by calorimetry).", "Measured: formation enthalpy -43.1 kJ/mol (at 298 K, by calorimetry).", "Measured: formation enthalpy -39.31 kJ/mol (powder, 298.15 K, EMF).", "Measured: volume 19.43 Å³/atom (diffraction).", "Measured: volume 20.40 Å³/atom (diffraction)."], "notes_on_the_results": {"notes": ["Another structure of this formula, a measured one (COD 9009854) in space group Pa-3, lies 6 meV per atom above the crystal.", "The relaxed crystal is itself among the listed phases, one from the Materials Project, and the Materials Project or the COD lists a sample in its space group.", "No lower state came from starting with parallel or opposed spins."]}, "run_times": {"relaxation_and_ground_state": ["r²SCAN single point, 11 runs: from 12 s (6 atoms, 378 k-points, light settings) to 96 s (12 atoms, 144 k-points, spin-polarised, light settings) on 4 vCPUs (Intel Xeon), summing to 7.5 min.", "r²SCAN single point, 3 runs (12 atoms, spin-polarised, light settings): from 21 s (150 k-points) to 50 s (189 k-points) on 16 vCPUs, summing to 1.8 min.", "r²SCAN relaxation (6 atoms, 320 k-points, 6 steps): 72 s on 4 vCPUs (Intel Xeon).", "r²SCAN single point with band energies (6 atoms, 400 k-points, bands at 315 k-points): 8 s on 16 vCPUs (AMD EPYC).", "Together these used 65 vCPU-minutes."]}}